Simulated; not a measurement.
{"material": "amorphous Hf₀.₆Y₀.₄O₁.₈ on Si", "family": "amorphous insulators on silicon, germanium and other cubic channels", "design": {"channel": "Si", "host": "Hf", "guest": "Y", "share": 0.4, "nitrogen": 0}, "what": "one periodic stack of amorphous Hf₀.₆Y₀.₄O₁.₈ and Si(001), with two interfaces", "formula": "Hf24Y16O88Si88", "method": "A stack is periodic, with two abrupt interfaces on Si(001), and has no native oxide, interlayer, hydrogen or fixed charge. The insulator has just enough extra anions to take the electrons of the faces' cut bonds. The insulator was melted and quenched between the faces by the learned potential PET-MAD, with every mass set to 25 u, under restraints that keep the channel whole, its back bonds free of anions, the anions apart and the film unpolarised. Then r²SCAN relaxed it for up to about eight steps at one k-point, with the channel's inner planes held, and lined up the two sides by the potentials at their atoms. The insulator's edges are medians over 6 cells of the glass alone, which PET-MAD quenched and r²SCAN relaxed. They are from PBE0 with 1/ε∞ of exact exchange, in one snapshot of PET-MAD's zero-point and 300 K vibrations. The channel's edges are HSE06's at r²SCAN's lattice, with the valence edge raised as spin–orbit coupling raises r²SCAN's. The code is our DFT code, but for the channel's lattice and spin–orbit shift and the glass's ε∞, which are VASP's.", "check_against_measurements": {"summary": "This method failed its check, against internal photoemission from one group on 12 channels and photoemission from seven groups on silicon. Between channels, a change in the insulator's conduction edge over the channel's valence edge was 0.68 eV off (root mean square), where 0.5 was allowed and predicting no change gives 0.70. A change of insulator was 0.69 eV off for electrons, against 0.64, and 0.87 for holes, against 0.92. Without silica, both were about twice as far off as predicting no change. Against internal photoemission, the conduction edges of insulators other than silica lay 0.5 eV too low on silicon, on average, and 0.5 eV too high on germanium. Barriers for holes were 0.7 eV too high on average, and Al₂O₃'s and HfO₂'s on silicon 0.9 to 2.3 eV too high. Nine of the alloy channels weren't compared, SiGe among them. The channel's gap, which the barrier for electrons subtracts, is unchecked, as are the density, the permittivity and the bonds.", "properties": {}}, "caveats": ["The potential feels no long-range field, and it sets where the ions near the interface end up, and so the interface's dipole. Melting eight pairs again in r²SCAN moved their mean barriers by up to 0.7 eV, and the standard errors leave that out.", "A stack has a gap if r²SCAN gives it over 0.3 eV at its one k-point. The others are averaged in, and the mean is unsound if they are the majority.", "By our own rule, a cell is partly crystallised if its cations' strongest Bragg peak is over half a perfect crystal's. Glassy ones have 0.15 to 0.4 of it, and some lie between.", "The hybrid's gaps of these glasses can miss those of real films by about 2 eV either way. Silica's is 9.9 eV against a measured 8.9 (Afanas'ev and Stesmans, 2000)."], "against_photoemission": "This very pair wasn't compared. In the check's HfO₂ on Si, the insulator's conduction edge over the channel's valence edge is 0.65 eV below the median of 3 series of measurements (whose values span 0.1 eV), and the barrier for holes is 1.12 eV above the median of 6 series of measurements (whose values span 0.6 eV). In the check's Hf₀.₇Si₀.₃O₂ on Si, the insulator's conduction edge over the channel's valence edge is 0.37 eV below the median of 2 series of measurements (whose values span 0.5 eV), and the barrier for holes is 1.20 eV above the median of 2 series of measurements (whose values span 0.6 eV). In the check's Hf₀.₉Si₀.₁O₂ on Si, the insulator's conduction edge over the channel's valence edge is 0.25 eV below one group's measured value, and the barrier for holes is 0.63 eV above one group's measured value. This design may miss by another amount.", "this_stack": {"electron_barrier_ev": 1.724, "hole_barrier_ev": 3.39, "r2scan_gap_at_one_k_point_ev": 0.665}, "mean_of_all_stacks": {"electron_barrier_ev": 1.6, "hole_barrier_ev": 3.505, "percent_with_a_gap": 100.0}, "partly_crystallised": false, "strongest_bragg_peak_of_the_cations": 0.198, "mean_atom_of_the_channel_faces": {"bonds_to_insulator_anions": 1.938, "bonds_to_insulator_cations": 0.0, "bonds_along_the_face": 0.0, "share_with_under_four_bonds": 0.062}, "largest_force_left_ev_angstrom": 0.069, "quench_ps": 13.8, "structure_from_learned_potential": {"lattice_angstrom": [[10.88, 0.0, 0.0], [0.0, 10.88, 0.0], [0.0, 0.0, 31.441]], "sites_fractional": [["Si", 0.0218, 0.0247, 0.4336], ["Si", 0.2293, 0.2303, 0.4303], ["Si", 0.9625, 0.4608, 0.4179], ["Si", 0.2672, 0.7692, 0.4375], ["Si", 0.4826, 0.9725, 0.4357], ["Si", 0.7624, 0.2635, 0.4326], ["Si", 0.5123, 0.5206, 0.4381], ["Si", 0.7301, 0.7196, 0.4344], ["Si", 0.1271, 0.3683, 0.3856], ["Si", 0.3782, 0.1199, 0.3914], ["Si", 0.1246, 0.8745, 0.3922], ["Si", 0.3718, 0.6247, 0.3928], ["Si", 0.6183, 0.3762, 0.3923], ["Si", 0.8743, 0.1239, 0.39], ["Si", 0.627, 0.8696, 0.3917], ["Si", 0.8668, 0.6246, 0.3865], ["Si", 0.9948, 0.2458, 0.3445], ["Si", 0.2501, 0.9978, 0.3471], ["Si", 0.0018, 0.7508, 0.3472], ["Si", 0.2514, 0.5033, 0.3467], ["Si", 0.499, 0.2489, 0.3477], ["Si", 0.7487, 0.9976, 0.3475], ["Si", 0.4981, 0.7483, 0.3474], ["Si", 0.7428, 0.4935, 0.3454], ["Si", 0.125, 0.125, 0.3028], ["Si", 0.375, 0.375, 0.3028], ["Si", 0.125, 0.625, 0.3028], ["Si", 0.375, 0.875, 0.3028], ["Si", 0.625, 0.125, 0.3028], ["Si", 0.875, 0.375, 0.3028], ["Si", 0.625, 0.625, 0.3028], ["Si", 0.875, 0.875, 0.3028], ["Si", 0.0, 0.0, 0.2595], ["Si", 0.25, 0.25, 0.2595], ["Si", 0.0, 0.5, 0.2595], ["Si", 0.25, 0.75, 0.2595], ["Si", 0.5, 0.0, 0.2595], ["Si", 0.75, 0.25, 0.2595], ["Si", 0.5, 0.5, 0.2595], ["Si", 0.75, 0.75, 0.2595], ["Si", 0.125, 0.375, 0.2163], ["Si", 0.375, 0.125, 0.2163], ["Si", 0.125, 0.875, 0.2163], ["Si", 0.375, 0.625, 0.2163], ["Si", 0.625, 0.375, 0.2163], ["Si", 0.875, 0.125, 0.2163], ["Si", 0.625, 0.875, 0.2163], ["Si", 0.875, 0.625, 0.2163], ["Si", 0.0, 0.25, 0.173], ["Si", 0.25, 0.0, 0.173], ["Si", 0.0, 0.75, 0.173], ["Si", 0.25, 0.5, 0.173], ["Si", 0.5, 0.25, 0.173], ["Si", 0.75, 0.0, 0.173], ["Si", 0.5, 0.75, 0.173], ["Si", 0.75, 0.5, 0.173], ["Si", 0.125, 0.125, 0.1298], ["Si", 0.375, 0.375, 0.1298], ["Si", 0.125, 0.625, 0.1298], ["Si", 0.375, 0.875, 0.1298], ["Si", 0.625, 0.125, 0.1298], ["Si", 0.875, 0.375, 0.1298], ["Si", 0.625, 0.625, 0.1298], ["Si", 0.875, 0.875, 0.1298], ["Si", 0.0056, 0.9947, 0.0881], ["Si", 0.2467, 0.2566, 0.0826], ["Si", 0.0007, 0.4951, 0.0854], ["Si", 0.2549, 0.7507, 0.0874], ["Si", 0.4974, 0.0011, 0.084], ["Si", 0.757, 0.2464, 0.0871], ["Si", 0.4985, 0.4984, 0.087], ["Si", 0.7492, 0.7541, 0.0871], ["Si", 0.1141, 0.3747, 0.0349], ["Si", 0.3776, 0.1342, 0.0388], ["Si", 0.1355, 0.8794, 0.0445], ["Si", 0.3722, 0.6225, 0.0439], ["Si", 0.6344, 0.3789, 0.0464], ["Si", 0.8839, 0.1154, 0.0452], ["Si", 0.621, 0.8681, 0.0411], ["Si", 0.8818, 0.6335, 0.0464], ["Si", 0.0002, 0.2167, 0.9923], ["Si", 0.228, 0.0272, 0.9985], ["Si", 0.0266, 0.7378, 0.0035], ["Si", 0.2287, 0.5288, 0.9971], ["Si", 0.5437, 0.2343, 0.0015], ["Si", 0.7473, 0.0027, 0.0029], ["Si", 0.5129, 0.7227, 0.9983], ["Si", 0.7355, 0.5313, 0.0061], ["O", 0.7568, 0.2167, 0.5541], ["O", 0.8715, 0.2301, 0.7225], ["O", 0.6504, 0.1231, 0.9923], ["O", 0.3356, 0.5483, 0.5583], ["O", 0.9473, 0.4612, 0.8722], ["O", 0.1652, 0.8443, 0.6837], ["Hf", 0.9294, 0.2723, 0.8771], ["O", 0.947, 0.673, 0.7756], ["O", 0.7306, 0.74, 0.7221], ["Hf", 0.7042, 0.991, 0.8421], ["Hf", 0.1227, 0.916, 0.8306], ["O", 0.802, 0.0498, 0.792], ["Hf", 0.4474, 0.1401, 0.8577], ["O", 0.8086, 0.7503, 0.4754], ["O", 0.3589, 0.5146, 0.7737], ["O", 0.0354, 0.9862, 0.5705], ["Y", 0.5051, 0.5719, 0.599], ["O", 0.23, 0.7953, 0.7918], ["O", 0.2127, 0.3213, 0.5604], ["O", 0.9598, 0.8231, 0.969], ["Hf", 0.7581, 0.6291, 0.7733], ["O", 0.8064, 0.4842, 0.9644], ["O", 0.1309, 0.6414, 0.9833], ["Hf", 0.9869, 0.6408, 0.8444], ["O", 0.7009, 0.2008, 0.4726], ["O", 0.6959, 0.2164, 0.6564], ["O", 0.318, 0.9834, 0.8696], ["O", 0.4239, 0.722, 0.8557], ["O", 0.4519, 0.765, 0.9543], ["Y", 0.3029, 0.8758, 0.7342], ["O", 0.9084, 0.6773, 0.9053], ["O", 0.9586, 0.8339, 0.8437], ["O", 0.4862, 0.8098, 0.7312], ["O", 0.2716, 0.3085, 0.4704], ["O", 0.3115, 0.0814, 0.6498], ["Hf", 0.8639, 0.6246, 0.6255], ["O", 0.5763, 0.0807, 0.715], ["O", 0.3943, 0.2758, 0.7083], ["O", 0.832, 0.097, 0.8786], ["O", 0.2246, 0.7877, 0.5911], ["O", 0.5317, 0.0098, 0.4818], ["Y", 0.4406, 0.4126, 0.913], ["O", 0.9757, 0.9728, 0.4777], ["Hf", 0.5667, 0.7086, 0.6856], ["Hf", 0.2218, 0.1937, 0.697], ["O", 0.3441, 0.4698, 0.8532], ["O", 0.1033, 0.264, 0.8936], ["O", 0.844, 0.7362, 0.5767], ["Hf", 0.8777, 0.1179, 0.6701], ["O", 0.5797, 0.3176, 0.7649], ["Y", 0.0894, 0.3556, 0.6085], ["O", 0.4937, 0.7486, 0.5604], ["Hf", 0.8797, 0.0781, 0.5717], ["O", 0.5725, 0.8818, 0.6538], ["Hf", 0.9541, 0.1338, 0.7702], ["Hf", 0.4663, 0.1655, 0.7549], ["O", 0.5474, 0.0547, 0.8067], ["Hf", 0.9029, 0.8632, 0.9103], ["Y", 0.1824, 0.306, 0.8248], ["Y", 0.662, 0.8556, 0.5892], ["O", 0.0552, 0.9705, 0.7714], ["O", 0.7744, 0.9636, 0.5381], ["Hf", 0.6108, 0.7054, 0.8544], ["O", 0.3369, 0.2171, 0.9007], ["Hf", 0.6067, 0.125, 0.5236], ["O", 0.9604, 0.2672, 0.8145], ["Y", 0.3114, 0.8133, 0.9098], ["O", 0.8071, 0.4511, 0.6429], ["Hf", 0.1888, 0.099, 0.9047], ["Y", 0.3578, 0.477, 0.7053], ["Y", 0.6723, 0.9301, 0.7435], ["Y", 0.9816, 0.8227, 0.7247], ["Hf", 0.792, 0.5192, 0.9034], ["O", 0.033, 0.548, 0.6093], ["O", 0.3959, 0.63, 0.6567], ["O", 0.7895, 0.991, 0.9527], ["O", 0.2298, 0.7314, 0.4865], ["O", 0.4539, 0.4849, 0.4831], ["O", 0.1684, 0.5697, 0.7105], ["O", 0.1216, 0.1268, 0.9764], ["O", 0.3758, 0.87, 0.4453], ["O", 0.1654, 0.7108, 0.8659], ["O", 0.1227, 0.2693, 0.7515], ["O", 0.5349, 0.3105, 0.8593], ["Hf", 0.7168, 0.168, 0.9282], ["O", 0.6668, 0.6659, 0.63], ["O", 0.0661, 0.1023, 0.6714], ["O", 0.0773, 0.9455, 0.8997], ["O", 0.5752, 0.3937, 0.5953], ["O", 0.6215, 0.6222, 0.4463], ["O", 0.6109, 0.561, 0.896], ["O", 0.908, 0.2269, 0.9513], ["O", 0.8133, 0.0036, 0.6236], ["O", 0.3062, 0.4813, 0.9571], ["O", 0.7589, 0.329, 0.8976], ["O", 0.7183, 0.8445, 0.8844], ["Y", 0.1639, 0.6617, 0.6485], ["O", 0.369, 0.2435, 0.8066], ["Hf", 0.2834, 0.627, 0.8216], ["O", 0.8259, 0.4802, 0.7465], ["Y", 0.1657, 0.9667, 0.6241], ["O", 0.4736, 0.2422, 0.53], ["O", 0.793, 0.6198, 0.8387], ["O", 0.9609, 0.7114, 0.6679], ["O", 0.5678, 0.0402, 0.5809], ["O", 0.872, 0.3701, 0.4445], ["Hf", 0.7327, 0.3196, 0.6064], ["Hf", 0.3499, 0.3677, 0.5227], ["Hf", 0.3216, 0.7215, 0.5432], ["O", 0.5703, 0.5259, 0.7051], ["O", 0.9238, 0.2283, 0.6138], ["O", 0.5936, 0.5751, 0.8039], ["O", 0.3097, 0.07, 0.7408], ["O", 0.5549, 0.2803, 0.9519], ["O", 0.2775, 0.978, 0.9529], ["O", 0.6714, 0.8258, 0.8052], ["Hf", 0.4919, 0.4182, 0.8092], ["O", 0.1388, 0.1002, 0.8375], ["O", 0.1999, 0.3527, 0.6654], ["Y", 0.923, 0.8324, 0.5208], ["O", 0.5959, 0.0762, 0.8904], ["Y", 0.7007, 0.368, 0.7102], ["Y", 0.5178, 0.0742, 0.6464], ["Y", 0.0347, 0.473, 0.7475], ["O", 0.1183, 0.52, 0.8107], ["O", 0.1264, 0.1293, 0.4438], ["O", 0.6234, 0.6218, 0.9898], ["O", 0.8603, 0.9786, 0.7124]]}, "structure_after_r2scan": {"lattice_angstrom": [[10.88, 0.0, 0.0], [0.0, 10.88, 0.0], [0.0, 0.0, 31.441]], "sites_fractional": [["Si", 0.0216, 0.0255, 0.4324], ["Si", 0.2277, 0.2307, 0.4297], ["Si", 0.9594, 0.4576, 0.4154], ["Si", 0.2664, 0.7705, 0.436], ["Si", 0.481, 0.9727, 0.4343], ["Si", 0.7617, 0.2633, 0.4312], ["Si", 0.5118, 0.5221, 0.4373], ["Si", 0.7288, 0.7192, 0.4333], ["Si", 0.1284, 0.369, 0.3849], ["Si", 0.3778, 0.1215, 0.3915], ["Si", 0.1237, 0.8752, 0.3918], ["Si", 0.3713, 0.6252, 0.3926], ["Si", 0.6171, 0.3769, 0.3924], ["Si", 0.8732, 0.1234, 0.3896], ["Si", 0.6263, 0.8702, 0.3917], ["Si", 0.8668, 0.6258, 0.3861], ["Si", 0.9935, 0.2452, 0.3442], ["Si", 0.2504, 0.9983, 0.3469], ["Si", 0.002, 0.7511, 0.3466], ["Si", 0.2521, 0.504, 0.346], ["Si", 0.4989, 0.2491, 0.3474], ["Si", 0.7482, 0.9971, 0.347], ["Si", 0.4982, 0.7484, 0.3472], ["Si", 0.7425, 0.4923, 0.3452], ["Si", 0.125, 0.125, 0.3028], ["Si", 0.375, 0.375, 0.3028], ["Si", 0.125, 0.625, 0.3028], ["Si", 0.375, 0.875, 0.3028], ["Si", 0.625, 0.125, 0.3028], ["Si", 0.875, 0.375, 0.3028], ["Si", 0.625, 0.625, 0.3028], ["Si", 0.875, 0.875, 0.3028], ["Si", 0.0, 0.0, 0.2595], ["Si", 0.25, 0.25, 0.2595], ["Si", 0.0, 0.5, 0.2595], ["Si", 0.25, 0.75, 0.2595], ["Si", 0.5, 0.0, 0.2595], ["Si", 0.75, 0.25, 0.2595], ["Si", 0.5, 0.5, 0.2595], ["Si", 0.75, 0.75, 0.2595], ["Si", 0.125, 0.375, 0.2163], ["Si", 0.375, 0.125, 0.2163], ["Si", 0.125, 0.875, 0.2163], ["Si", 0.375, 0.625, 0.2163], ["Si", 0.625, 0.375, 0.2163], ["Si", 0.875, 0.125, 0.2163], ["Si", 0.625, 0.875, 0.2163], ["Si", 0.875, 0.625, 0.2163], ["Si", 0.0, 0.25, 0.173], ["Si", 0.25, 0.0, 0.173], ["Si", 0.0, 0.75, 0.173], ["Si", 0.25, 0.5, 0.173], ["Si", 0.5, 0.25, 0.173], ["Si", 0.75, 0.0, 0.173], ["Si", 0.5, 0.75, 0.173], ["Si", 0.75, 0.5, 0.173], ["Si", 0.125, 0.125, 0.1298], ["Si", 0.375, 0.375, 0.1298], ["Si", 0.125, 0.625, 0.1298], ["Si", 0.375, 0.875, 0.1298], ["Si", 0.625, 0.125, 0.1298], ["Si", 0.875, 0.375, 0.1298], ["Si", 0.625, 0.625, 0.1298], ["Si", 0.875, 0.875, 0.1298], ["Si", 0.0049, 0.9954, 0.0882], ["Si", 0.2458, 0.2567, 0.0827], ["Si", 0.0003, 0.4954, 0.0853], ["Si", 0.2546, 0.7509, 0.0873], ["Si", 0.4978, 0.0009, 0.0843], ["Si", 0.756, 0.2469, 0.0871], ["Si", 0.4981, 0.4987, 0.087], ["Si", 0.7492, 0.7538, 0.0871], ["Si", 0.113, 0.3745, 0.0346], ["Si", 0.3764, 0.1332, 0.0392], ["Si", 0.1336, 0.8792, 0.0445], ["Si", 0.3711, 0.6217, 0.0437], ["Si", 0.6336, 0.3789, 0.046], ["Si", 0.8825, 0.1157, 0.0451], ["Si", 0.6192, 0.8671, 0.0411], ["Si", 0.881, 0.6332, 0.0461], ["Si", 0.9987, 0.216, 0.9925], ["Si", 0.2263, 0.027, 0.999], ["Si", 0.0259, 0.738, 0.0033], ["Si", 0.2275, 0.5289, 0.9971], ["Si", 0.5418, 0.2338, 0.002], ["Si", 0.7455, 0.0028, 0.0036], ["Si", 0.5117, 0.7212, 0.9984], ["Si", 0.7348, 0.5311, 0.0058], ["O", 0.7523, 0.2213, 0.5534], ["O", 0.8657, 0.2351, 0.7211], ["O", 0.6492, 0.1233, 0.9925], ["O", 0.3315, 0.5525, 0.5575], ["O", 0.9433, 0.4583, 0.8707], ["O", 0.1574, 0.8479, 0.6825], ["Hf", 0.9265, 0.2704, 0.8777], ["O", 0.9431, 0.6757, 0.7748], ["O", 0.727, 0.7456, 0.7217], ["Hf", 0.7014, 0.9912, 0.842], ["Hf", 0.1185, 0.9141, 0.8298], ["O", 0.7955, 0.0516, 0.7912], ["Hf", 0.4451, 0.1407, 0.8567], ["O", 0.8083, 0.7506, 0.4743], ["O", 0.3561, 0.5196, 0.7728], ["O", 0.0311, 0.9915, 0.5701], ["Y", 0.4994, 0.5765, 0.5983], ["O", 0.2283, 0.7984, 0.7904], ["O", 0.213, 0.323, 0.5607], ["O", 0.9595, 0.8218, 0.9679], ["Hf", 0.7542, 0.6329, 0.7728], ["O", 0.805, 0.4854, 0.9636], ["O", 0.1303, 0.6421, 0.983], ["Hf", 0.9823, 0.6414, 0.8439], ["O", 0.7022, 0.2019, 0.472], ["O", 0.6914, 0.2195, 0.6553], ["O", 0.3275, 0.9845, 0.8716], ["O", 0.4206, 0.7222, 0.8551], ["O", 0.4502, 0.7628, 0.9542], ["Y", 0.2979, 0.8795, 0.7324], ["O", 0.9063, 0.6767, 0.9044], ["O", 0.9525, 0.8352, 0.843], ["O", 0.4819, 0.8149, 0.7301], ["O", 0.2671, 0.3098, 0.4703], ["O", 0.3063, 0.0835, 0.6495], ["Hf", 0.861, 0.6274, 0.6237], ["O", 0.5714, 0.0844, 0.7138], ["O", 0.3893, 0.2802, 0.7074], ["O", 0.8298, 0.0938, 0.8787], ["O", 0.2191, 0.7911, 0.5902], ["O", 0.5312, 0.0107, 0.4804], ["Y", 0.4368, 0.4111, 0.9127], ["O", 0.9747, 0.9746, 0.4768], ["Hf", 0.5639, 0.7137, 0.6847], ["Hf", 0.2169, 0.1982, 0.6965], ["O", 0.3417, 0.4726, 0.8525], ["O", 0.1007, 0.259, 0.8925], ["O", 0.8401, 0.7397, 0.5754], ["Hf", 0.8724, 0.122, 0.6688], ["O", 0.575, 0.3213, 0.7637], ["Y", 0.086, 0.3583, 0.6071], ["O", 0.4874, 0.7531, 0.5598], ["Hf", 0.8756, 0.082, 0.5705], ["O", 0.5668, 0.8849, 0.6523], ["Hf", 0.9451, 0.1326, 0.768], ["Hf", 0.4618, 0.1692, 0.7539], ["O", 0.544, 0.0567, 0.8051], ["Hf", 0.9008, 0.8641, 0.9101], ["Y", 0.1775, 0.3029, 0.824], ["Y", 0.6578, 0.859, 0.5878], ["O", 0.0482, 0.9719, 0.7713], ["O", 0.7703, 0.968, 0.5369], ["Hf", 0.6072, 0.7053, 0.8541], ["O", 0.3355, 0.2207, 0.8996], ["Hf", 0.6054, 0.1262, 0.5218], ["O", 0.9597, 0.2547, 0.8151], ["Y", 0.3106, 0.8135, 0.9103], ["O", 0.803, 0.4544, 0.6408], ["Hf", 0.1915, 0.0975, 0.9046], ["Y", 0.3542, 0.4818, 0.7047], ["Y", 0.6652, 0.9344, 0.7437], ["Y", 0.9749, 0.825, 0.7236], ["Hf", 0.7892, 0.5173, 0.9028], ["O", 0.0297, 0.5513, 0.6079], ["O", 0.3914, 0.6359, 0.6561], ["O", 0.7864, 0.9899, 0.9531], ["O", 0.2271, 0.7304, 0.485], ["O", 0.4526, 0.4858, 0.4824], ["O", 0.1652, 0.5754, 0.7097], ["O", 0.1205, 0.1268, 0.977], ["O", 0.3739, 0.8717, 0.4455], ["O", 0.1606, 0.7158, 0.8639], ["O", 0.1196, 0.2748, 0.7506], ["O", 0.5336, 0.3125, 0.8581], ["Hf", 0.7133, 0.1665, 0.9285], ["O", 0.6627, 0.6704, 0.6289], ["O", 0.0613, 0.1064, 0.6713], ["O", 0.077, 0.9452, 0.8983], ["O", 0.5669, 0.3965, 0.5965], ["O", 0.6207, 0.623, 0.4469], ["O", 0.6091, 0.5609, 0.895], ["O", 0.9087, 0.2261, 0.9506], ["O", 0.8097, 0.0061, 0.6226], ["O", 0.3032, 0.4838, 0.9561], ["O", 0.7559, 0.3272, 0.8981], ["O", 0.7149, 0.8443, 0.884], ["Y", 0.1596, 0.6656, 0.6474], ["O", 0.3664, 0.2464, 0.8059], ["Hf", 0.2796, 0.6287, 0.8209], ["O", 0.8216, 0.4846, 0.7453], ["Y", 0.1604, 0.9707, 0.6231], ["O", 0.4722, 0.2438, 0.528], ["O", 0.7898, 0.6199, 0.8379], ["O", 0.9551, 0.7126, 0.6669], ["O", 0.5652, 0.0439, 0.58], ["O", 0.872, 0.3694, 0.4438], ["Hf", 0.7256, 0.3231, 0.6055], ["Hf", 0.3487, 0.3694, 0.5215], ["Hf", 0.3161, 0.7247, 0.542], ["O", 0.5667, 0.5308, 0.7041], ["O", 0.9194, 0.2311, 0.613], ["O", 0.5906, 0.5768, 0.803], ["O", 0.3045, 0.0738, 0.7399], ["O", 0.5508, 0.2787, 0.952], ["O", 0.2755, 0.9779, 0.9532], ["O", 0.6678, 0.826, 0.8046], ["Hf", 0.488, 0.4204, 0.8089], ["O", 0.152, 0.0958, 0.8371], ["O", 0.1941, 0.3571, 0.6646], ["Y", 0.9199, 0.8354, 0.5191], ["O", 0.5944, 0.0787, 0.8891], ["Y", 0.6955, 0.3718, 0.7095], ["Y", 0.5125, 0.0771, 0.6451], ["Y", 0.0314, 0.4774, 0.7464], ["O", 0.1142, 0.5213, 0.8099], ["O", 0.1254, 0.13, 0.4436], ["O", 0.6221, 0.6204, 0.9892], ["O", 0.8564, 0.9847, 0.7123]]}, "definitions": "The barrier for holes is the channel's valence edge less the insulator's, and that for electrons is the insulator's conduction edge less the channel's. By our own rule, the glass's valence edge passes over one filled level for every 20 anions, which in oxides usually puts it 0.2 to 0.7 eV under the highest, and with nitrogen can put it further. Its conduction edge passes over up to as many empty levels that are spread over fewer than ten atoms.", "run_times": ["r²SCAN and HSE06 on the channel's crystal in our DFT code (8 atoms): 26 s on 16 vCPUs (Intel Xeon).", "melt, quench and vibrations of the glass with PET-MAD, 6 runs (98 atoms): 840 to 2,574 s each on 4 vCPUs (AMD EPYC, Intel Xeon).", "r²SCAN relaxation of the glass in our DFT code, 6 runs (98 atoms): 110 to 1,325 s each on 16 vCPUs (AMD EPYC, Intel Xeon).", "levels of the glass in our DFT code, once with HSE06 and twice with dielectric-dependent PBE0, 6 runs (98 atoms): 412 to 1,794 s each on 16 vCPUs (AMD EPYC, Intel Xeon).", "melt and quench of the insulator on the channel with PET-MAD, 10 runs (216 atoms): 438 to 1,717 s each on 16 vCPUs (AMD EPYC, Intel Xeon).", "r²SCAN relaxation of the stack in our DFT code, 10 runs (216 atoms): 121 to 607 s each on 16 vCPUs (AMD EPYC, Intel Xeon)."]}